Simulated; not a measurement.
{"formula": "Y4Mg3Bi", "space_group": "R-3m", "property": "orbital make-up of the electronic states", "method": {"name": "r²SCAN, with Löwdin's projections of the states", "program": "our DFT code", "known_error": "In our tests on 61 crystals, our DFT code and VASP agreed within 0.05 eV on a centre and 1 point on a share nine times in ten, but another choice of orbitals often changes a share by 10 to 60% of itself, and typically moves a centre by 0.1 eV, or by 0.3 for an early metal's d and 0.7 for a metal's p."}, "notes": ["Our DFT code projects the states on free atoms' orbitals, made orthogonal by Löwdin's method, and our own script averages over energy, so counts and shares are approximate.", "A shell's centre is the mean energy of the middle 80% of its filled states, over all its element's atoms, and its marks are the means around their 10% and 90% points. Its count includes its share of the bonds, so a formally empty shell has one too.", "Energies are from the Fermi level, and states are counted down to −17 eV. A shell may have gaps between its marks, so its centre is a mean and needn't be a level. Weight in a distant band can pull a mark far out, and the centre too.", "Densities of states are of both spins, and are converged to about 5%, except beside narrow peaks and in dips. Those at the Fermi level are averaged over about 0.1 eV, so beside a steep edge they take in its tail.", "The rest of the states lies in shells that aren't named, such as most elements' outer s, or in no orbital, as between the atoms. Most metals' empty p shells aren't projected on, so their neighbours' counts and shares take in part of that weight.", "The d shell of Y is wide enough to take in part of the neighbours' states, so its weight in the filled states and at the Fermi level can be too high.", "These states are calculated without spin–orbit coupling, which would split Bi 6p."], "values": {"filled_shells": {"Y 4d": {"electrons_per_atom": 2.4, "centre_eV": -1.38, "lower_mark_eV": -3.6, "upper_mark_eV": -0.2}, "Bi 6s": {"electrons_per_atom": 1.6, "centre_eV": -11.58, "lower_mark_eV": -11.7, "upper_mark_eV": -9.8}, "Bi 6p": {"electrons_per_atom": 3.8, "centre_eV": -3.29, "lower_mark_eV": -4.6, "upper_mark_eV": -1.7}}, "states_at_the_fermi_level_per_eV_per_atom": 0.7, "mean_states_per_eV_per_atom_in_ranges_from_the_fermi_level": {"−1.5 to 0 eV": 0.71, "−0.3 to 0 eV": 0.76, "0 to 0.3 eV": 0.67, "0 to 1.5 eV": 0.91}, "shares_at_the_fermi_level_percent": {"Y 4d": 76, "Bi 6p": 2, "Bi 6s": 1, "the rest": 21}, "states_at_the_fermi_level_per_eV_per_atom_of_its_element": {"Y 4d": 1.06, "Bi 6s": 0.049, "Bi 6p": 0.14}}, "structure": {"cell": {"a": 5.378, "c": 26.33}, "sites": [["Y", "6c", 0, 0, 0.1245], ["Y", "6c", 0, 0, 0.3751], ["Mg", "3a", 0, 0, 0], ["Mg", "6c", 0, 0, 0.2557], ["Bi", "3b", 0, 0, 0.5]], "relaxed_in": "r²SCAN", "starting_structure": "a calculated one from the Alexandria database"}, "ground_state": {"method": "r²SCAN", "program": "our DFT code", "energy_above_hull_meV_per_atom": 80, "magnetic_order": "none"}, "notes_on_the_results": {"notes": ["Within 1.5 eV of the Fermi level the density of states, per eV and atom and averaged over about 0.1 eV, is highest (1.42) at +0.85 eV. Within 1.5 eV of the Fermi level it is lowest (0.42) at the lower end of that range."]}, "run_times": {"this_property": ["Our DFT code, r²SCAN single point with density of states (8 atoms, 8×8×8 k-mesh, 14×14×14 k-mesh for the density of states): 26 s on 16 vCPUs (AMD EPYC)."]}}